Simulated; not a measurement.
{"formula": "Y2ScCrS6", "space_group": "P2_1/c", "property": "electric field gradients and quadrupole couplings", "method": {"name": "r²SCAN", "program": "dft", "known_error": "In our tests on 74 crystals, none a known magnet or with a U, 83 quadrupole couplings lay typically 10% from the measured ones, but small ones can be far off, and in four salts with nearly degenerate d orbitals Fe's Mössbauer splittings were mostly 1.6 to 3 times too large."}, "notes": ["The gradients are for atoms at rest. Vzz is the tensor's principal value of largest size. A coupling is the size of eQVzz/h, for the isotope's tabulated quadrupole moment Q (Stone, IAEA, INDC(NDS)-0833, 2021). A site's number counts its element's sites in the structure's order.", "The gradients are those of the magnetic state, whose order, uneven filling of the orbitals or slight distortion can give a site a gradient or an asymmetry that the structure's symmetry forbids. Where it makes a site's atoms differ, the largest is given. An NQR line leaves out the hyperfine field of that order, which would split it.", "The remaining notes are on the crystal's structure and ground state.", "r²SCAN can choose the wrong magnetic order, or give one to a crystal that really has none."], "caution": "Some of these results are doubtful; see the notes after them.", "values": {"sites": {"Y": {"Vzz_1e21_V_per_m2": -6.48, "asymmetry": 0.49}, "Sc": {"Vzz_1e21_V_per_m2": 1.22, "asymmetry": 0.43, "Vzz_axis": "at 72° to its shortest bond (to S)", "isotope": "45Sc", "quadrupole_coupling_size_MHz": 6.5, "highest_NQR_line_MHz": 1.37}, "Cr": {"Vzz_1e21_V_per_m2": 1.91, "asymmetry": 0.54, "isotope": "53Cr", "quadrupole_coupling_size_MHz": 6.91, "highest_NQR_line_MHz": 3.62}, "S1": {"Vzz_1e21_V_per_m2": 4.6, "asymmetry": 0.72, "isotope": "33S", "quadrupole_coupling_size_MHz": 7.72, "highest_NQR_line_MHz": 4.18}, "S2": {"Vzz_1e21_V_per_m2": 3.3, "asymmetry": 0.77, "isotope": "33S", "quadrupole_coupling_size_MHz": 5.55, "highest_NQR_line_MHz": 3.04}, "S3": {"Vzz_1e21_V_per_m2": 4.5, "asymmetry": 0.95, "isotope": "33S", "quadrupole_coupling_size_MHz": 7.56, "highest_NQR_line_MHz": 4.31}}}, "structure": {"cell": {"a": 6.299, "b": 6.89, "c": 11.112, "beta": 123.37}, "sites": [["Y", "4e", 0.2931, 0.1009, 0.7538], ["Sc", "2a", 0, 0, 0], ["Cr", "2d", 0.5, 0, 0.5], ["S", "4e", 0.1251, 0.0384, 0.2591], ["S", "4e", 0.2491, 0.6801, 0.0642], ["S", "4e", 0.3929, 0.1928, 0.0634]], "relaxed_in": "r²SCAN", "starting_structure": "a calculated one from the Alexandria database"}, "ground_state": {"method": "r²SCAN", "program": "dft", "energy_above_hull_meV_per_atom": 18, "magnetic_order": "antiferromagnetic"}, "notes_on_the_results": {"notes": ["Where the asymmetry is near 1, Vzz's sign and axis say little.", "The remaining notes are on the crystal's structure and ground state.", "Without a U, the gap in r²SCAN of a compound with moments on an open d shell can be several times too narrow."]}, "run_times": {"this_property": ["r²SCAN single point with electric field gradients (40 atoms, 48 k-points, spin-polarised): 53 s on 16 vCPUs (AMD EPYC)."]}}